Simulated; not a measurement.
{"formula": "Na3AgH4", "space_group": "Pmn2_1", "property": "orbital make-up of the electronic states", "method": {"name": "r²SCAN, with Löwdin's projections of the states", "program": "our DFT code", "known_error": "In our tests on 61 crystals, our DFT code and VASP agreed within 0.05 eV on a centre and 1 point on a share nine times in ten, but another choice of orbitals often changes a share by 10 to 60% of itself, and typically moves a centre by 0.1 eV, or by 0.3 for an early metal's d and 0.7 for a metal's p."}, "notes": ["Our DFT code projects the states on free atoms' orbitals, made orthogonal by Löwdin's method, and our own script averages over energy, so counts and shares are approximate.", "A shell's centre is the mean energy of the middle 80% of its filled states, over all its element's atoms, and its marks are the means around their 10% and 90% points. Its count includes its share of the bonds, so a formally empty shell has one too.", "Energies are from the valence-band top, and states are counted down to −12 eV. A shell may have gaps between its marks, so its centre is a mean and needn't be a level. Weight in a distant band can pull a mark far out, and the centre too.", "The shares of the highest filled and the lowest empty state are means over any states that are degenerate with them. Those within 0.3 eV can differ, since a flatter band nearby can outweigh that state.", "The remaining notes are on the crystal's structure and ground state.", "The gap in r²SCAN is typically 20 to 30% too narrow, by our tests."], "caution": "Some of these results are doubtful; see the notes after them.", "values": {"filled_shells": {"Ag 4d": {"electrons_per_atom": 9.8, "centre_eV": -3.35, "lower_mark_eV": -4.4, "upper_mark_eV": -1.0}, "H 1s": {"electrons_per_atom": 1.5, "centre_eV": -2.49, "lower_mark_eV": -4.5, "upper_mark_eV": -0.5}}, "shares_within_0.3_eV_of_the_valence_band_top_percent": {"H 1s": 66, "Ag 4d": 28, "the rest": 6}, "shares_within_0.3_eV_of_the_conduction_band_bottom_percent": {"H 1s": 5, "Ag 4d": 1, "the rest": 94}, "shares_of_the_highest_filled_state_percent": {"H 1s": 69, "Ag 4d": 27, "the rest": 4}, "shares_of_the_lowest_empty_state_percent": {"H 1s": 1, "Ag 4d": 1, "the rest": 98}}, "structure": {"cell": {"a": 7.009, "b": 6.101, "c": 5.585}, "sites": [["Na", "2a", 0, 0.1267, 0], ["Na", "4b", 0.2453, 0.3253, 0.4985], ["Ag", "2a", 0, 0.8136, 0.4972], ["H", "2a", 0, 0.1043, 0.5884], ["H", "2a", 0, 0.8023, 0.1703], ["H", "4b", 0.2228, 0.684, 0.5931]], "relaxed_in": "r²SCAN", "starting_structure": "a calculated one from the Alexandria database"}, "ground_state": {"method": "r²SCAN", "program": "our DFT code", "energy_above_hull_meV_per_atom": 42, "magnetic_order": "none"}, "notes_on_the_results": {"notes": ["The rest of the states lies in shells that aren't named, such as most elements' outer s, or in no orbital, as between the atoms. At the conduction-band bottom it is so large that the named shells are a poor description. Most metals' empty p shells aren't projected on, so their neighbours' counts and shares take in part of that weight."]}, "run_times": {"this_property": ["Our DFT code, r²SCAN single point with density of states (16 atoms, 80 k-points, 720-point k-mesh for the density of states): 23 s on 16 vCPUs (Intel Xeon)."]}}